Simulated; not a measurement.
{"formula": "KMg4Mn6O15", "space_group": "Im-3m", "property": "magnetocrystalline anisotropy and orbital moments", "method": {"name": "r²SCAN with spin–orbit coupling, by second variation with a local stand-in for r²SCAN's exchange–correlation kernel in the spins' response", "program": "dft", "known_error": "We haven't tested its orbital moments against measurements."}, "notes": ["The crystal and its order are cubic, so to second order in the coupling no direction is favoured. The fourth-order constant that is left isn't calculated.", "Orbital moments are means over a site's atoms, within atomic spheres, in second variation, and positive where parallel to the atom's spin.", "The finest k-mesh has 64 points, with 158 empty bands and a smearing of 0.05 eV.", "An element's sites are numbered as they come in the structure.", "The remaining notes are on the crystal's structure and ground state.", "r²SCAN+U can choose the wrong magnetic order, or give one to a crystal that really has none."], "caution": "The crystal's structure or ground state is in some doubt; see the notes after the results.", "values": {"anisotropy_constant_MJ_per_m3": null, "spin_magnetisation_T": 0.86, "orbital_moments_μB": {"spins along a": {"Mn": -0.013}}}, "structure": {"cell": {"a": 8.274}, "sites": [["K", "2a", 0, 0, 0], ["Mg", "8c", 0.25, 0.25, 0.25], ["Mn", "12d", 0.25, 0, 0.5], ["O", "6b", 0, 0.5, 0.5], ["O", "24h", 0, 0.2691, 0.2691]], "relaxed_in": "r²SCAN+U (U = 1.7 eV on Mn)", "starting_structure": "a calculated one from the Materials Cloud three-dimensional crystals database, as copied in the data set Massive Atomic Diversity"}, "ground_state": {"method": "r²SCAN+U", "program": "dft", "energy_above_hull_meV_per_atom": 0, "magnetic_order": "ferromagnetic"}, "notes_on_the_results": {"notes": ["Spin–orbit coupling is added to the collinear state by second variation. In r²SCAN the spin moments within atomic spheres are Mn 2.98, O1 0.06 μB. This calculation leaves out the U, so its moments and gap differ from the ground state's. Without spin–orbit coupling, and on a rough k-mesh, the gap is about 0.2 eV, though the ground state's bands touch or overlap between its points.", "The remaining notes are on the crystal's structure and ground state.", "The crystal comes out as a metal with its U, which suits insulators: a U favours moments, and an order of charges or orbitals that would open a gap can be missed."]}, "run_times": {"this_property": ["r²SCAN single point with force-theorem magnetic anisotropy (26 atoms, 4×4×4 k-mesh, spin-polarised): 68 s on 4 vCPUs (AMD EPYC)."]}}